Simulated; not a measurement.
{"material": "amorphous SiO₂/largely crystalline HfO₂ with an oxide layer of 75% Mo and 25% Dy", "family": "dipole layers between amorphous silica and largely crystalline hafnia", "design": {"dopant": "Mo", "codopant": "Dy", "share": 25}, "added_cations_1e14_per_cm2": {"Dy": 1.81, "Mo": 5.44}, "method": "Learned potentials made this structure. NEP89 quenched the two films, and PET-MAD relaxed them, and then, with every mass set to 25 u, melted the middle of the stack at 5000 K, held it at 3200 K for 4.5 ps, cooled it to 1400 K in 9 ps and then to 100 K, and relaxed it. r²SCAN in our DFT code at 500 eV (PAW, Γ point, dipole correction) then relaxed it for up to 12 steps, towards 0.12 eV/Å. Atoms tagged 0 stayed where the potentials put them, and those tagged 2 moved as one body. The undoped stacks' and crystalline oxides' values were calculated beforehand in our DFT code, with the same PAW files. A threshold shift is the vacuum step of a blank, which is the same stack with a layer of HfO₂, less this stack's. The learned potential is poor for open 4f shells, so it melted Y in place of Dy, and only the DFT relaxation tells the two apart. There Dy is trivalent, with its 4f electrons held in the core, so their levels are left out of the gap.", "check_against_measurements": "This method missed its check: for six elements, differences between mean shifts were 0.32 V off, where 0.25 was allowed and predicting no change gives 0.44. That supports a large change's direction, and not its size. The other quantities are unchecked. Measured with Dy alone, in other stacks: about −0.25 V from a 1 nm cap, of which an unknown share reached the interface (Van Elshocht et al., Journal of Vacuum Science and Technology B 27, 209, 2009). No measured shift was compared for Mo.", "limits": "There is no silicon channel, gate metal or fixed charge, and the layer was put at the interface by hand. The potentials have no explicit long-range electrostatics. PET-MAD's energies favour large dipoles more than r²SCAN's do, so it probably exaggerates differences between layers. The slab's free faces can set its gap. The melt's height is fixed by an assumed volume for each oxide, which the added thickness mostly repeats.", "note": "This is one small glass. Its step scatters from glass to glass by 0.6 to 1.2 V, depending on the layer, so only the mean of many is a prediction. A state's shares are as our DFT code divides it among the atoms, and another division would give other shares.", "caution": "Some of these results are doubtful; see the notes after them.", "zero_of_the_shifts": "The blank only adds HfO₂ to HfO₂, which should shift nothing, yet its vacuum step lies 0.26 ± 0.05 V from that of the stack with no layer, for an unknown cause. So the zero of these shifts is unsure by about that much, and those from the blank were mostly more negative than the measured ones. This layer's mean shift is negative from the blank and positive from the stack with no layer, so the calculation doesn't show which way it moves a threshold.", "threshold_shift_of_all_cells_V": {"mean": -0.153, "standard_error": 0.077, "cells": 123, "mean_from_the_stack_with_no_layer": 0.105}, "r2SCAN": {"vacuum_step_hafnia_less_silica_eV": -1.166, "slab_gap_eV": 2.085, "highest_filled_state_shares": {"O": 0.94, "Si": 0.0, "Hf": 0.05, "Mo": 0.01, "Dy": 0.0}, "lowest_empty_state_shares": {"O": 0.37, "Si": 0.0, "Hf": 0.04, "Mo": 0.58, "Dy": 0.01}, "threshold_shift_V": -0.833, "largest_force_left_eV_per_angstrom": 0.101, "dopants": {"Dy": {"effective_coordination_number": 5.58, "oxygen_bond_angstrom": 2.283, "share_of_its_oxygens_on_Si": 0.0, "share_of_its_oxygens_on_Hf": 0.45}, "Mo": {"effective_coordination_number": 4.06, "oxygen_bond_angstrom": 1.793, "share_of_its_oxygens_on_Si": 0.08, "share_of_its_oxygens_on_Hf": 0.54}}, "Si_O_Si_bridges": 47, "oxygens_on_one_Si": 2, "O_O_bonds": 0}, "HSE06_on_that_structure": {"vacuum_step_hafnia_less_silica_eV": -1.213, "slab_gap_eV": 3.118}, "structure_from_the_learned_potentials": {"cell_angstrom": [10.5, 10.5, 30.0], "elements": "O O O O Si O O Si O O O Si O O Si O O Si O O O O O O O O O O Si O Si O Si O O Si O Si O O O O Si O Si O O Si O O Si Si Si O O Si O O O O O Si Si O Si Si O Si Si Si O O O O O O O O O O O Hf Hf O Hf Hf O O O O O O O O O O O O O Hf O Hf O Hf O O O Hf O O O O Hf O O O O O Hf O Hf O Hf Hf Hf Hf Hf Hf Hf Hf O O O Hf Hf O O Hf O O O Hf O Hf O O Mo O Dy O O O O Mo O O O Dy O O O O O O O O Mo Mo Mo Mo O O O", "tags": "10111101010011110011001101001001100010001001010101010111000000010100100111211111222121211122212122222212121112221111221211211111212212222222111211111111111111111111111111111", "positions_angstrom": [[1.192, 1.676, 9.884], [8.316, 8.392, 5.199], [4.757, 3.9, 11.503], [1.576, 0.042, 12.011], [1.51, 1.55, 11.481], [8.234, 4.554, 11.764], [6.318, 6.711, 5.02], [4.399, 2.323, 11.382], [1.421, 1.264, 5.274], [6.373, 0.284, 9.978], [6.534, 1.057, 5.699], [5.37, 5.598, 5.712], [3.943, 9.654, 9.899], [6.674, 3.578, 9.876], [8.473, 8.842, 11.297], [0.318, 2.364, 12.246], [9.181, 1.003, 5.34], [1.27, 0.757, 8.571], [7.571, 9.952, 12.08], [8.072, 1.87, 11.315], [0.269, 9.429, 5.475], [5.67, 9.144, 5.507], [8.165, 7.382, 11.967], [3.158, 7.455, 8.747], [2.613, 5.385, 7.315], [6.369, 6.018, 10.707], [7.86, 4.992, 7.876], [8.038, 2.604, 7.057], [5.537, 4.678, 10.314], [3.978, 0.631, 5.475], [2.709, 4.539, 5.931], [9.011, 6.136, 9.853], [2.649, 8.721, 9.624], [3.137, 3.019, 6.228], [5.168, 0.045, 7.772], [8.206, 8.943, 8.099], [1.451, 9.681, 9.054], [0.126, 0.5, 5.858], [1.202, 4.577, 5.338], [2.591, 0.856, 7.644], [2.897, 2.215, 11.962], [9.595, 8.329, 7.52], [6.825, 8.054, 5.781], [4.381, 5.087, 9.277], [2.78, 1.459, 6.143], [4.299, 1.759, 9.837], [8.992, 4.563, 5.537], [7.953, 6.037, 11.112], [10.44, 6.802, 5.546], [5.574, 1.462, 12.145], [10.389, 5.257, 6.019], [1.056, 9.02, 11.973], [3.793, 6.082, 8.156], [10.032, 9.127, 11.489], [9.306, 3.563, 9.586], [6.87, 0.766, 11.433], [3.939, 5.173, 5.043], [8.042, 10.459, 7.533], [7.034, 8.044, 7.41], [0.086, 0.824, 7.47], [4.993, 6.322, 7.112], [9.786, 8.22, 5.905], [7.77, 4.099, 6.527], [8.176, 8.851, 9.703], [9.235, 4.966, 8.746], [4.9, 0.321, 9.325], [6.305, 4.276, 5.868], [5.329, 0.082, 6.149], [8.098, 3.332, 10.658], [7.97, 1.132, 6.422], [10.423, 5.112, 7.654], [2.016, 8.145, 11.009], [7.706, 1.282, 19.322], [7.775, 8.283, 17.565], [5.752, 7.082, 24.926], [0.856, 4.71, 13.858], [2.597, 1.834, 18.199], [8.352, 9.056, 19.81], [4.453, 0.12, 21.41], [7.124, 0.153, 21.527], [8.515, 1.831, 23.163], [1.795, 8.828, 24.552], [4.381, 0.079, 23.453], [4.378, 9.489, 13.031], [9.628, 3.581, 23.453], [5.9, 5.372, 20.815], [5.793, 5.326, 22.97], [0.224, 3.991, 16.714], [2.994, 9.033, 18.582], [6.658, 5.781, 18.821], [8.194, 7.077, 24.978], [2.942, 0.079, 24.977], [3.266, 5.329, 23.164], [10.372, 2.047, 19.129], [0.501, 7.081, 24.924], [5.429, 9.304, 19.468], [5.752, 3.578, 24.928], [0.544, 8.827, 22.967], [2.942, 3.578, 24.98], [1.794, 5.328, 24.552], [8.193, 0.078, 24.976], [7.047, 8.828, 24.553], [1.814, 10.326, 20.647], [1.795, 1.826, 24.552], [9.418, 5.118, 19.518], [0.543, 5.329, 22.966], [9.916, 0.136, 21.36], [8.553, 7.014, 19.158], [9.963, 6.991, 21.289], [3.265, 1.83, 23.164], [8.517, 8.828, 23.163], [8.514, 5.33, 23.162], [8.713, 3.194, 19.528], [7.099, 3.565, 20.668], [4.712, 7.34, 21.298], [4.458, 3.949, 17.376], [8.193, 3.58, 24.98], [5.793, 1.821, 22.97], [0.246, 8.848, 20.774], [0.542, 1.82, 22.968], [3.527, 3.333, 19.445], [7.326, 6.917, 20.876], [7.045, 1.827, 24.554], [6.571, 8.855, 21.035], [3.541, 9.006, 20.544], [0.541, 5.14, 20.767], [0.815, 1.595, 20.877], [1.913, 7.246, 18.455], [4.38, 3.58, 23.456], [6.06, 1.692, 20.92], [2.942, 7.078, 24.978], [5.793, 8.826, 22.97], [4.929, 1.872, 19.268], [9.631, 0.08, 23.451], [7.045, 5.328, 24.554], [3.265, 8.829, 23.163], [0.502, 3.581, 24.922], [4.38, 7.081, 23.453], [5.752, 0.08, 24.926], [0.501, 0.079, 24.924], [9.9, 3.423, 21.296], [7.77, 7.318, 15.77], [1.941, 3.32, 20.727], [9.631, 7.079, 23.451], [1.973, 7.666, 20.573], [3.807, 6.702, 17.484], [5.128, 5.548, 17.635], [1.684, 5.398, 19.151], [0.807, 1.648, 17.115], [3.089, 8.125, 15.078], [4.386, 5.204, 19.522], [6.563, 0.123, 17.232], [1.404, 2.165, 14.969], [4.531, 9.062, 14.661], [4.337, 0.002, 15.689], [4.638, 3.491, 21.317], [1.095, 8.357, 13.447], [4.319, 0.239, 17.9], [9.574, 8.292, 15.229], [8.103, 3.551, 17.471], [9.246, 3.044, 14.814], [1.154, 9.978, 16.026], [6.232, 5.974, 16.287], [9.358, 0.213, 17.384], [8.501, 5.532, 14.921], [8.956, 6.143, 17.224], [0.87, 8.43, 15.297], [9.09, 4.527, 16.347], [7.927, 10.252, 18.235], [0.325, 3.112, 13.955], [6.222, 8.292, 14.923], [1.165, 7.159, 16.493], [0.006, 7.947, 18.887]]}, "structure_after_r2SCAN": {"cell_angstrom": [10.5, 10.5, 30.0], "elements": "O O O O Si O O Si O O O Si O O Si O O Si O O O O O O O O O O Si O Si O Si O O Si O Si O O O O Si O Si O O Si O O Si Si Si O O Si O O O O O Si Si O Si Si O Si Si Si O O O O O O O O O O O Hf Hf O Hf Hf O O O O O O O O O O O O O Hf O Hf O Hf O O O Hf O O O O Hf O O O O O Hf O Hf O Hf Hf Hf Hf Hf Hf Hf Hf O O O Hf Hf O O Hf O O O Hf O Hf O O Mo O Dy O O O O Mo O O O Dy O O O O O O O O Mo Mo Mo Mo O O O", "tags": "10111101010011110011001101001001100010001001010101010111000000010100100111211111222121211122212122222212121112221111221211211111212212222222111211111111111111111111111111111", "positions_angstrom": [[1.199, 1.66, 9.899], [8.316, 8.392, 5.199], [4.752, 3.892, 11.492], [1.553, 0.04, 12.029], [1.506, 1.548, 11.505], [8.242, 4.539, 11.756], [6.318, 6.711, 5.02], [4.409, 2.31, 11.379], [1.421, 1.264, 5.274], [6.371, 0.261, 9.978], [6.534, 1.057, 5.699], [5.37, 5.598, 5.712], [3.934, 9.653, 9.897], [6.676, 3.572, 9.87], [8.477, 8.826, 11.295], [0.336, 2.383, 12.275], [9.181, 1.003, 5.34], [1.27, 0.757, 8.571], [7.581, 9.944, 12.073], [8.089, 1.852, 11.28], [0.269, 9.429, 5.475], [5.67, 9.144, 5.507], [8.161, 7.371, 11.971], [3.152, 7.451, 8.75], [2.613, 5.385, 7.315], [6.372, 6.002, 10.719], [7.86, 4.992, 7.876], [8.038, 2.604, 7.057], [5.538, 4.671, 10.311], [3.978, 0.631, 5.475], [2.709, 4.539, 5.931], [9.012, 6.13, 9.854], [2.64, 8.717, 9.63], [3.137, 3.019, 6.228], [5.168, 0.045, 7.772], [8.206, 8.943, 8.099], [1.449, 9.677, 9.044], [0.126, 0.5, 5.858], [1.202, 4.577, 5.338], [2.591, 0.856, 7.644], [2.916, 2.182, 11.969], [9.595, 8.329, 7.52], [6.825, 8.054, 5.781], [4.389, 5.084, 9.268], [2.78, 1.459, 6.143], [4.314, 1.757, 9.83], [8.992, 4.563, 5.537], [7.958, 6.025, 11.115], [10.44, 6.802, 5.546], [5.604, 1.474, 12.133], [10.389, 5.257, 6.019], [1.054, 9.011, 11.997], [3.793, 6.082, 8.156], [10.036, 9.094, 11.487], [9.309, 3.559, 9.573], [6.885, 0.756, 11.422], [3.939, 5.173, 5.043], [8.042, 10.459, 7.533], [7.034, 8.044, 7.41], [0.086, 0.824, 7.47], [4.993, 6.322, 7.112], [9.786, 8.22, 5.905], [7.77, 4.099, 6.527], [8.179, 8.841, 9.701], [9.235, 4.966, 8.746], [4.898, 0.311, 9.326], [6.305, 4.276, 5.868], [5.329, 0.082, 6.149], [8.103, 3.323, 10.645], [7.97, 1.132, 6.422], [10.423, 5.112, 7.654], [2.018, 8.15, 11.023], [7.697, 1.305, 19.372], [7.774, 8.3, 17.622], [5.764, 7.097, 24.98], [0.896, 4.736, 13.9], [2.572, 1.853, 18.255], [8.354, 9.082, 19.865], [4.463, 0.134, 21.458], [7.118, 0.174, 21.583], [8.527, 1.845, 23.217], [1.807, 8.842, 24.606], [4.393, 0.093, 23.507], [4.416, 9.605, 13.085], [9.64, 3.595, 23.506], [5.913, 5.395, 20.866], [5.805, 5.34, 23.024], [0.213, 4.001, 16.732], [3.0, 9.058, 18.622], [6.658, 5.803, 18.867], [8.206, 7.091, 25.032], [2.954, 0.093, 25.03], [3.278, 5.344, 23.218], [10.351, 2.073, 19.168], [0.513, 7.095, 24.978], [5.444, 9.339, 19.518], [5.764, 3.593, 24.981], [0.556, 8.841, 23.021], [2.954, 3.593, 25.034], [1.806, 5.343, 24.606], [8.205, 0.092, 25.03], [7.059, 8.842, 24.607], [1.822, 10.35, 20.692], [1.807, 1.841, 24.606], [9.445, 5.146, 19.554], [0.555, 5.344, 23.02], [9.924, 0.155, 21.408], [8.566, 7.033, 19.21], [9.977, 7.01, 21.34], [3.277, 1.844, 23.217], [8.529, 8.842, 23.217], [8.526, 5.344, 23.216], [8.707, 3.23, 19.565], [7.101, 3.591, 20.717], [4.725, 7.36, 21.344], [4.453, 3.965, 17.423], [8.205, 3.594, 25.034], [5.805, 1.835, 23.024], [0.261, 8.868, 20.83], [0.554, 1.834, 23.022], [3.522, 3.361, 19.503], [7.34, 6.928, 20.926], [7.057, 1.841, 24.608], [6.577, 8.875, 21.094], [3.548, 9.03, 20.586], [0.548, 5.155, 20.819], [0.802, 1.611, 20.922], [1.919, 7.269, 18.489], [4.392, 3.594, 23.51], [6.057, 1.709, 20.967], [2.954, 7.092, 25.031], [5.805, 8.841, 23.024], [4.921, 1.899, 19.315], [9.643, 0.094, 23.505], [7.057, 5.343, 24.608], [3.277, 8.843, 23.217], [0.514, 3.595, 24.976], [4.392, 7.095, 23.507], [5.765, 0.094, 24.98], [0.513, 0.093, 24.978], [9.892, 3.435, 21.337], [7.74, 7.347, 15.825], [1.933, 3.332, 20.78], [9.643, 7.094, 23.505], [1.991, 7.69, 20.611], [3.819, 6.734, 17.563], [5.127, 5.56, 17.69], [1.701, 5.429, 19.216], [0.786, 1.659, 17.161], [3.08, 8.212, 15.095], [4.401, 5.211, 19.576], [6.543, 0.134, 17.29], [1.396, 2.193, 15.018], [4.534, 9.142, 14.71], [4.336, 0.071, 15.742], [4.636, 3.499, 21.37], [1.072, 8.368, 13.477], [4.31, 0.278, 17.953], [9.57, 8.312, 15.284], [8.115, 3.578, 17.511], [9.24, 3.105, 14.802], [1.126, 10.008, 16.065], [6.212, 6.0, 16.338], [9.338, 0.235, 17.444], [8.476, 5.574, 14.96], [8.962, 6.163, 17.266], [0.862, 8.457, 15.335], [9.086, 4.563, 16.374], [7.907, 10.272, 18.298], [0.339, 3.145, 13.993], [6.211, 8.353, 14.992], [1.189, 7.18, 16.515], [0.019, 7.97, 18.935]]}, "notes_on_the_results": {"known_limit": "Where our DFT code holds a lanthanide's 4f shell in the core, it uses pslibrary's PAW files with an added f projector. That projector was set by agreement with VASP, so a repeat in VASP isn't wholly independent. "}, "run_times": ["melt and quench of 2 cells with the learned potential PET-MAD, 64 runs (173 atoms): 3,286 to 8,444 s each on 4 vCPUs (AMD EPYC, Intel Xeon).", "r²SCAN relaxation in our DFT code, 126 runs (173 atoms): 131 to 970 s each on 16 vCPUs (AMD EPYC, Intel Xeon).", "HSE06 single point in our DFT code, 4 runs (173 atoms): 811 to 1,374 s each on 16 vCPUs (AMD EPYC, Intel Xeon)."]}